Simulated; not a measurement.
{"formula": "NiPd2Pt", "space_group": "P4/mmm", "property": "optical response and colour of a metal", "method": {"name": "r²SCAN", "program": "dft", "known_error": "In our tests on 21 metals, its reflectance near 633 nm missed the measured one by 4 percentage points in the median, but by 19 to 28 in copper, TiN and AuAl₂, and in an earlier test by 38 in VN."}, "notes": ["The spectrum is that of independent particles, without local fields or spin–orbit coupling. The free electrons' damping isn't calculated, but taken as 0.1 eV. The transitions between bands are smeared by 0.1 eV, and their lifetimes, which would smooth peaks and dips, are left out.", "A reflectance is a flat surface's at normal incidence, and the colour is that of its mirror reflection in daylight. They and ε are means over polarisations. The film is free-standing and has that mean ε, and the sunlight is AM1.5G. The sphere is far smaller than the wavelength, and a value for a range is a mean over photon energy.", "These are the figures of the magnetic order that is given, and can change much with that order. The plasma energy and colour can be far off if the moments are false.", "The lowest plasmon is taken as the first energy at which ε₁ rises through zero with an ε₂ under 2, or under 5 if that zero is sharp. The strongest peak of energy loss can lie far higher. Over 8 eV ε₁ often grazes zero, so the plasmon can be many eV wide, and another zero could have counted. Its energy hasn't been tested against measurement.", "The remaining notes are on the crystal's structure and ground state.", "r²SCAN can give a metal moments that are too large, or that the real one lacks, and can choose the wrong order."], "caution": "The crystal's structure or ground state is in some doubt; see the notes after the results.", "structure": {"cell": {"a": 3.832, "c": 3.836}, "sites": [["Ni", "1a", 0, 0, 0], ["Pd", "2e", 0, 0.5, 0.5], ["Pt", "1c", 0.5, 0.5, 0]], "relaxed_in": "r²SCAN", "starting_structure": "a calculated one from the Alexandria database"}, "values": {"unscreened_plasma_energy_of_free_electrons_eV": 6.65, "least_unscreened_plasma_energy_over_polarisations_eV": 6.5, "polarisation_of_plasmon_and_onset": "none, as they are those of the mean ε", "lowest_plasmon_eV": 23.88, "interband_onset_eV": null, "reflectance_percent": {"450 nm": 66, "550 nm": 74, "633 nm": 74, "650 nm": 75}, "permittivity_at_633_nm": {"ε1": -19, "ε2": 22}, "interband_ε2": {"0.5 eV": 97, "0.75 eV": 53, "1 eV": 42, "1.25 eV": 36, "1.5 eV": 32, "2 eV": 20, "3 eV": 11, "5 eV": 4.4}, "plasmonic_quality_−ε1/ε2_at_633_nm": 0.9, "colour_CIELAB": {"L*": 89, "a*": -1, "b*": 5, "C*": 6}, "sunlight_absorbed_by_an_opaque_piece_percent": 24, "daylight_through_a_10_nm_film_percent": 20, "width_of_hyperbolic_range_eV": 0.0, "absorption_of_a_small_sphere_in_water_um2_per_um3": {"400 to 700 nm": 14, "700 to 1350 nm": 2.7}, "mean_interband_ε2_from_800_to_2500_nm": 47}, "ground_state": {"method": "r²SCAN", "program": "dft", "energy_above_hull_meV_per_atom": 55, "magnetic_order": "ferromagnetic"}, "notes_on_the_results": {"notes": ["The free electrons' plasma energy is 6.65 eV (6.5 across c and 6.9 along c). The mean ε₁ first rises through zero at 7.65 eV, but with an ε₂ of 2.4 that is too damped to count as a plasmon. With such a loss a zero counts only if its width is under a fifth of its energy, and this one's width is 5.05 eV. The lowest zero that is sharp, or has little loss, is the plasmon at 23.88 eV.", "The mean ε₂ of the transitions between bands is already over 1 at 0.3 eV, the lowest energy that is looked at, so no onset is given. A clear window, in which it stays under 1 just above the plasmon, is looked for only where the plasmon lies under 5 eV.", "The absorption of a small sphere of it in water has no strong, clear peak between 0.5 and 5 eV, but rises to 118 μm² per μm³ by 5 eV. The sphere's plasmon needs ε₁ near −3.5 and a small ε₂.", "From 7.59 eV to 7.73 eV, ε₁ is negative for one polarisation and positive for another. But to count as hyperbolic it has to be larger in size than ε₂ in both, and no such range is 0.05 eV wide. Within that stretch it comes nearest at 7.68 eV, where ε is 0.08 + 2.5i across c and −0.07 + 2.2i along c.", "The remaining notes are on the crystal's structure and ground state.", "The crystal lies 55 meV per atom above another structure of this formula, one built by analogy with a form of CoPd₂Pt, in space group P4mm."]}, "run_times": {"this_property": ["r²SCAN single point with independent-particle optics (4 atoms, 3,456 k-points, 77 bands, k·p interpolation between the k-points, spin-polarised): 3.6 min on 4 vCPUs (Intel Xeon)."]}}